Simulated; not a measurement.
{"formula": "Na2Ni(CN)4·3H2O", "space_group": "P-1", "property": "spin–orbit splittings at the band edges", "method": {"name": "r²SCAN with spin–orbit coupling", "program": "dft", "known_error": "In our tests on 11 semiconductors with no atom heavier than tellurium, r²SCAN's split-off energies were typically 5% under the measured ones (in Carrier and Wei, arXiv:cond-mat/0403409), while its gaps are usually too narrow, and its spin splittings have had only one test against measurement (Sakano et al., arXiv:1205.3005)."}, "notes": ["The bands, and so the gap, were made self-consistent with spin–orbit coupling, with no atom moved.", "The crystal has an inversion, which with time reversal keeps every level twofold, so no band's spins are split.", "Coordinates of k are in the reciprocal axes of the conventional cell.", "The remaining notes are on the crystal's structure and ground state.", "The gap in r²SCAN+rVV10 is typically 20 to 30% too narrow, by our tests."], "caution": "The crystal's structure or ground state is in some doubt; see the notes after the results.", "values": {"r²SCAN_gap_without_the_coupling_eV": 2.3, "r²SCAN_gap_with_the_coupling_eV": 2.29, "valence_top_at": "zone-boundary point k = (0, 0.5, 0.5)", "conduction_bottom_at": "Γ", "valence_spin_splitting_meV": 0, "valence_spin_splitting_coefficient_α_eV_Å": 0, "conduction_spin_splitting_meV": 0, "conduction_spin_splitting_coefficient_α_eV_Å": 0}, "structure": {"cell": {"a": 7.03, "b": 8.769, "c": 15.044, "alpha": 89.44, "beta": 87.59, "gamma": 83.23}, "sites": [["Na", "1a", 0, 0, 0], ["Na", "1g", 0, 0.5, 0.5], ["Na", "2i", 0.2362, 0.0691, 0.1942], ["Na", "2i", 0.3171, 0.4227, 0.311], ["Na", "2i", 0.4544, 0.2571, 0.7564], ["Ni", "2i", 0.2464, 0.511, 0.9877], ["Ni", "2i", 0.2483, 0.9902, 0.5165], ["C", "2i", 0.1929, 0.465, 0.8734], ["C", "2i", 0.2137, 0.316, 0.0241], ["C", "2i", 0.2202, 0.7932, 0.5502], ["C", "2i", 0.2384, 0.0437, 0.634], ["C", "2i", 0.2744, 0.1876, 0.4824], ["C", "2i", 0.2631, 0.9343, 0.3996], ["C", "2i", 0.2781, 0.7093, 0.9565], ["C", "2i", 0.3009, 0.5531, 0.1018], ["O", "2i", 0.033, 0.8896, 0.1438], ["O", "2i", 0.0544, 0.6108, 0.3564], ["O", "2i", 0.0567, 0.2796, 0.2648], ["O", "2i", 0.4619, 0.4194, 0.6312], ["O", "2i", 0.4992, 0.2111, 0.2393], ["O", "2i", 0.4961, 0.9077, 0.1196], ["N", "2i", 0.16, 0.4358, 0.8006], ["N", "2i", 0.1923, 0.1936, 0.0499], ["N", "2i", 0.2005, 0.6686, 0.5732], ["N", "2i", 0.2369, 0.0717, 0.7095], ["N", "2i", 0.2869, 0.3132, 0.4594], ["N", "2i", 0.2993, 0.8364, 0.9394], ["N", "2i", 0.2767, 0.8968, 0.3253], ["N", "2i", 0.3331, 0.582, 0.1746], ["H", "2i", 0.0165, 0.6435, 0.7709], ["H", "2i", 0.0222, 0.7244, 0.6809], ["H", "2i", 0.0334, 0.3928, 0.6918], ["H", "2i", 0.0735, 0.1024, 0.812], ["H", "2i", 0.095, 0.7859, 0.1508], ["H", "2i", 0.1025, 0.7095, 0.3495], ["H", "2i", 0.3567, 0.497, 0.6161], ["H", "2i", 0.4168, 0.0197, 0.9012], ["H", "2i", 0.4145, 0.8671, 0.7322], ["H", "2i", 0.4356, 0.7729, 0.8175], ["H", "2i", 0.4554, 0.8652, 0.0654], ["H", "2i", 0.5074, 0.6337, 0.4244]], "relaxed_in": "r²SCAN+rVV10", "starting_structure": "a measured one from the Crystallography Open Database"}, "ground_state": {"method": "r²SCAN+rVV10", "program": "dft", "energy_above_hull_meV_per_atom": 172, "magnetic_order": "none"}, "notes_on_the_results": {"notes": ["Without the coupling, neither edge is a threefold level that lies clear of the other bands, so no split-off energy is given.", "The remaining notes are on the crystal's structure and ground state.", "Its volume ends 7% smaller than in the measured structure from which it began."]}, "run_times": {"this_property": ["r²SCAN single point, 2 runs (80 atoms): 12 s (12 k-points) and 29 s (48 k-points) on 16 vCPUs (AMD EPYC).", "r²SCAN single point with band energies, 2 runs (80 atoms, 12 k-points): 26 s (bands at 29 k-points) and 37 s (bands at 61 k-points) on 16 vCPUs.", "r²SCAN+SOC single point with band energies (80 atoms, 12 k-points, with a search for the band edges over many further k-points): 86 s on 16 vCPUs (AMD EPYC).", "Together these used 51 vCPU-minutes."]}}